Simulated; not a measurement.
{"formula": "Hf(SO4)2", "space_group": "Pnma", "property": "large polarons", "method": {"name": "r²SCAN, by Fröhlich's model and Feynman's solution of it, from the band masses, the Born charges and the vibrations at Γ", "program": "dft", "known_error": "In our tests on six simple semiconductors and halides, the electrons' coupling lay within 20% of the value that follows from measurements in five (listed by Devreese, arXiv:cond-mat/0004497) and was half of it in CuCl (whose measured phonon we took from memory), and holes, edges of d or f bands and compounds of Pb, Bi or Po weren't tested."}, "notes": ["Spin–orbit coupling is left out. Where an edge is made of the levels of Hf, other than s levels, it can change that carrier's mass severalfold, and the other values change with the mass.", "Masses are in electron masses, at the polar phonons' energy from each band edge, and α is the Fröhlich coupling. The model leaves out short-range forces, which can trap a carrier whatever its α.", "Here k is in the reciprocal vectors of the cell that is given.", "The remaining notes are on the crystal's structure and ground state.", "The gap in r²SCAN is typically 20 to 30% too narrow, by our tests."], "structure": {"cell": {"a": 8.594, "b": 5.447, "c": 10.913}, "sites": [["Hf", "4c", 0.2448, 0.25, 0.1036], ["S", "4c", 0.1467, 0.25, 0.4072], ["S", "4c", 0.4986, 0.25, 0.6554], ["O", "4c", 0.07, 0.25, 0.9677], ["O", "4c", 0.1077, 0.25, 0.746], ["O", "4c", 0.2612, 0.25, 0.307], ["O", "4c", 0.4869, 0.25, 0.1428], ["O", "8d", 0.1057, 0.5327, 0.1621], ["O", "8d", 0.1674, 0.0287, 0.4825]], "relaxed_in": "r²SCAN", "starting_structure": "a calculated one from the Materials Cloud three-dimensional crystals database, as copied in the data set Massive Atomic Diversity"}, "values": {"electron_frohlich_coupling": 4.65, "electron_polaron_binding_meV": 334, "electron_polaron_mass_m_e": null, "hole_frohlich_coupling": null, "hole_polaron_binding_meV": null, "hole_polaron_mass_m_e": null, "mean_longitudinal_polar_phonon_meV": 67}, "ground_state": {"method": "r²SCAN", "program": "dft", "energy_above_hull_meV_per_atom": 0, "magnetic_order": "none"}, "notes_on_the_results": {"notes": ["ε∞ is 3.15 and ε₀ is 10.0, and 1/ε∞ − 1/ε₀, as a mean over directions, is 0.217. The longitudinal polar modes that screen most lie between 37 and 164 meV. One mean stands for them only roughly.", "Electrons, at a point near k = (0.39, 0, 0): the conductivity mass is 1.5, and α uses ⟨√m⟩² = 2.0, over 2 bands. Summed over the polar modes, α is 4.65, and with a mean phonon of 67 meV the length √(ħ/2mω) is 5.3 Å. The polaron is bound by 334 meV, and its mass is 18. With the band's anisotropy, the coupling is taken to add to the polaron's mass as α = 6.79 would in a round band. The bands' mixing, which is left out, would make the polaron heavier. By direction and band, the masses run from about 0.59 to 7.2 or more, so one mass stands for them only roughly. The polaron's mass counts as no value, since at so strong a coupling it rises steeply with any error in α, and the carrier may trap itself.", "Holes, at Γ: their bands are flat in some direction, so they have no mass, and the model doesn't apply."]}, "run_times": {"this_property": ["r²SCAN DFPT Γ-point phonons, permittivity and Born charges with their ground state (44 atoms, 24 k-points, further k-points of its own for the field's response): 2.4 min on 16 vCPUs (AMD EPYC).", "r²SCAN single point with band energies, 2 runs (44 atoms, 24 k-points): 25 s (bands at 56 k-points) and 39 s (bands at 99 k-points) on 16 vCPUs (AMD EPYC).", "r²SCAN single point with band energies (44 atoms, 24 k-points, bands at 1 k-point): 16 s on 4 vCPUs (AMD EPYC).", "Together these used 56 vCPU-minutes."]}}